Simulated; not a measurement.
{"subject": "Diffusion of one Ag adatom on Nb(100)", "series": ["Adatoms on Nb(100), in which the adatom changes", "Ag adatoms on metals' bcc (100) faces, in which the substrate's metal changes"], "substrate": "The cell has Nb₉₆ and one adatom, in 13.17 × 13.17 Å at 90°, and is 23.7 Å high. It was cut from the bcc crystal (a = 3.294 Å in r²SCAN+rVV10), and its lowest 32 atoms are held. The clean slab was relaxed in each semilocal method, also from one random shake, which found nothing lower by over 0.02 eV. No other reconstruction was tried, whatever the real face does.", "method": {"r²SCAN+rVV10": "Plane-wave PAW in the DFT code, with a cutoff of 450 eV (the middle of a smooth one), 3 × 3 k-points centred on Γ, Gaussian smearing of 0.15 eV extrapolated to zero, and a dipole correction. Sites and saddles were run without spin, unless a test of each found a lower magnetic state. Each site and saddle is converged to 0.03 eV/Å on DFT's own forces, and each saddle's DFT curvature along its path is negative or nearly zero, unless a doubt says otherwise. Forces had an SCF tolerance of 1e-6 eV an atom, which is looser than the default. Each energy had the default, and the program's search for lower electronic states.", "PBEsol": "Converged in the same way at its own lattice constant (-0.7%), with a cutoff of 420 eV. Its points began at r²SCAN+rVV10's, and it had no search of its own for other sites or paths.", "RPBE": "Converged in the same way at its own lattice constant (+1.1%), with a cutoff of 420 eV. Its points began at r²SCAN+rVV10's, and it had no search of its own for other sites or paths.", "search": "The learned potential PET-MAD-S v1.6.0 and then PET-OMat-S v1.0.0, corrected to this case's 15 r²SCAN+rVV10 points, proposed the structures. From 5 unlike places it found 1 site and traced 1 path between sites, and 2 exchanges with one surface atom, of which DFT followed the lowest if it came within about 0.6 eV of the hops. Every energy here is DFT's, but which sites a saddle joins, and the stability of each point in other directions, rest on that corrected potential. An exchange that DFT didn't follow can still end far below the adatom's lowest site.", "left_out": "The energies have no zero-point or thermal part, and no spin–orbit coupling. The cell is neutral, and the surface has no defects but those named."}, "known_errors": ["Against 87 measured barriers on flat faces, mostly of metals, r²SCAN+rVV10's median error is 26% (0.08 eV), more often too high than too low, which misses our mark of 20%. Between cases that share an adatom or a substrate and differ by over 0.1 eV, it has the right order in 169 of 186 pairs, with a mean error of 47% of the mean difference. The measurements have errors too, and those of different laboratories sometimes differ severalfold. On the 67 that all three have, the median errors are 25% in r²SCAN+rVV10, 26% in PBEsol and 19% in RPBE.", "Against 26 measured adsorption energies of metal atoms, nearly all on metals, r²SCAN+rVV10's median error is 26% (0.53 eV; always guessing the measured median gives 15%), and it binds too strongly in 21. That misses our mark of 10%.", "A harder search from other starts, begun on another potential, was made for 24 random cases of this sort. It changed none of 31 barriers by over 0.03 eV, and 2 more had a value in only one of the searches. Rearranged structures are only met by chance, and it met one over 0.1 eV below the usual search's lowest in 1 of those cases. In one its lowest site was 1.6 eV (20%) higher.", "In 15 random cases on flat metals, two more layers with a finer k-mesh and more vacuum changed barriers by a mean of 0.01 eV (2% of their mean size) and at most 0.03 eV, and adsorption energies by a mean of 0.04 eV (1% or less of their mean size) and at most 0.14 eV. In 1 case the larger cell gave no barrier. In one more the two cells' lowest sites were unlike structures, 2.8 eV apart.", "In 11 random cases on flat metals, a wider cell changed barriers by a mean of 0.01 eV (3% of their mean size) and at most 0.07 eV, and adsorption energies by a mean of 0.04 eV (1% of their mean size) and at most 0.11 eV. In one more the two cells' lowest sites were unlike structures, 1.1 eV apart."], "meanings": "An adsorption energy is from the clean slab and the free atom, and is negative where the atom binds. A barrier for hopping is the highest saddle on the lowest route that was found from the adatom's lowest site to a copy of it, less that site's energy. A structure counts as rearranged, and not as a site, if an atom of the slab has left its place, or if the adatom lies over 2 Å below where it would touch the slab from above (by covalent radii).", "energies_eV": {"barrier for hopping, in the easiest direction": {"r²SCAN+rVV10": 0.532, "PBEsol": 0.557, "RPBE": 0.39}, "adsorption energy": {"r²SCAN+rVV10": -3.215, "PBEsol": -3.232, "RPBE": -2.404}}, "agreement_between_methods": ["The barrier for hopping spans 0.167 eV among these 3 methods, or 34% of their mean size.", "The adsorption energy spans 0.828 eV among these 3 methods, or 28% of their mean size.", "They agree on the sign of each energy that more than one of them gives."], "rates_per_second": {"about": "At 25, 100, 250 and 400 °C, for crossing one copy of that saddle from the site that its barrier counts from, by transition-state theory with no tunnelling or recrossing. Every method takes r²SCAN+rVV10's prefactors, which treat the adatom alone, on a held slab, as a quantum harmonic oscillator. The prefactors haven't been checked against measurements, and an error of 0.1 eV in a barrier changes a rate 49-fold at 25 °C and 5.6-fold at 400 °C.", "hopping, in the easiest direction": {"prefactor": "1.8e12, 1.8e12, 1.8e12, 1.8e12 (from vibrations of 2.0, 2.0 and 3.0 THz at the site, and 2.1 and 3.4 THz across the saddle)", "r²SCAN+rVV10": "1.8e3, 1.1e5, 1.3e7, 1.8e8", "PBEsol": "6.8e2, 5.3e4, 7.6e6, 1.2e8", "RPBE": "4.5e5, 9.5e6, 3.1e8, 2.1e9", "fastest_over_slowest": "6.7e2, 1.8e2, 41, 18"}}, "routes_in_r²SCAN+rVV10": {"barrier for hopping, in the easiest direction": "Routes of this height span the whole plane. On the corrected potential one of them has 1 move, of 3.3 Å, and advances by (0.0, -3.3) Å."}, "sites_and_saddles_in_r²SCAN+rVV10": {"lowest site": {"place": "a fourfold hollow", "nearest_neighbours_A": "4 Nb at 2.92, 1 Nb at 3.49", "height_over_the_clean_slab's_outermost_atom_A": 1.96, "most_displaced_atom_of_the_slab": "Nb, by 0.13 Å", "adatom's_Bader_charge_e": -0.63, "adatom's_Hirshfeld_moment_muB": 0.0, "change_in_the_work_function_eV": 0.12, "atoms_around_the_adatom_A": "Ag 0.00 0.00 0.00; Nb 1.57 1.57 -1.89; Nb 1.57 -1.57 -1.89; Nb -1.57 1.57 -1.89; Nb -1.57 -1.57 -1.89; Nb 0.00 0.00 -3.49"}, "saddle of the hop": {"energy_over_the_lowest_site_eV": 0.532, "place": "a bridge", "nearest_neighbours_A": "2 Nb at 2.77", "height_over_the_clean_slab's_outermost_atom_A": 2.35, "most_displaced_atom_of_the_slab": "Nb, by 0.11 Å", "adatom's_Bader_charge_e": -0.53, "adatom's_Hirshfeld_moment_muB": 0.0, "change_in_the_work_function_eV": 0.08, "adatom's_rough_share_of_the_motion_along_the_path": 0.96, "atoms_around_the_adatom_A": "Ag 0.00 0.00 0.00; Nb 0.00 -1.58 -2.28; Nb 0.00 1.58 -2.28; Nb 1.64 0.00 -3.85; Nb -1.64 0.00 -3.85; Nb 3.19 -1.61 -2.32; Nb 3.19 1.61 -2.32; Nb -3.19 -1.61 -2.32; Nb -3.19 1.61 -2.32"}}, "clean_surface": {"work_function_eV": {"r²SCAN+rVV10": 3.64, "PBEsol": 3.66, "RPBE": 3.39}, "top_layer's_d_band_centre_from_the_Fermi_level_eV": {"r²SCAN+rVV10": {"Nb": 0.66}}}, "free_atom": {"moment_muB": {"r²SCAN+rVV10": 1.0, "PBEsol": 1.0, "RPBE": 1.0}}, "run_times": ["r²SCAN+rVV10 relaxation of a bulk metal in the DFT code (1 atoms): 10 s on 8 vCPUs (AMD EPYC).", "r²SCAN+rVV10 relaxation of a clean slab (96 atoms): 1,505 s on 16 vCPUs (AMD EPYC).", "search for sites and paths on the learned potential PET-MAD-S v1.6.0 (97 atoms): 241 s on 8 vCPUs (AMD EPYC).", "r²SCAN+rVV10 single points that steer the search in the DFT code, 3 runs (97 atoms): 13 to 32 s each on one H100.", "search for sites and paths on the learned potential PET-OMat-S v1.0.0, corrected to the DFT points so far, 2 runs (97 atoms): 169 to 177 s each on 8 vCPUs (AMD EPYC, Intel Xeon).", "r²SCAN+rVV10 points that settle a minimum, and its search for lower states, in the DFT code (97 atoms): 75 s on one H100.", "r²SCAN+rVV10 points that settle a saddle, and its search for lower states, in the DFT code (97 atoms): 86 s on one H100.", "r²SCAN+rVV10 single point of a clean slab, with the search for lower states, in the DFT code (96 atoms): 2,869 s on 16 vCPUs (Intel Xeon).", "r²SCAN+rVV10 states of a free atom in the DFT code (1 atoms): 28 s on 8 vCPUs (AMD EPYC).", "r²SCAN+rVV10 single points for the adatom's vibrations in the DFT code, 2 runs (97 atoms): 27 to 31 s each on one H100.", "PBEsol relaxation of a bulk metal in the DFT code (1 atoms): 8 s on 8 vCPUs (AMD EPYC).", "PBEsol relaxation of a clean slab, 2 runs (96 atoms): 76 to 498 s each on 16 vCPUs (Intel Xeon).", "PBEsol single point of a clean slab, with the search for lower states, in the DFT code (96 atoms): 527 s on 16 vCPUs (Intel Xeon).", "PBEsol states of a free atom in the DFT code (1 atoms): 9 s on 8 vCPUs (AMD EPYC).", "PBEsol points that settle a minimum, and its search for lower states, in the DFT code (97 atoms): 33 s on one H100.", "PBEsol points that settle a saddle, and its search for lower states, in the DFT code (97 atoms): 38 s on one H100.", "RPBE relaxation of a bulk metal in the DFT code (1 atoms): 8 s on 8 vCPUs (AMD EPYC).", "RPBE relaxation of a clean slab, 2 runs (96 atoms): 34 to 669 s each on 16 vCPUs (AMD EPYC).", "RPBE single point of a clean slab, with the search for lower states, in the DFT code (96 atoms): 440 s on 16 vCPUs (AMD EPYC).", "RPBE states of a free atom in the DFT code (1 atoms): 10 s on 8 vCPUs (AMD EPYC).", "RPBE points that settle a minimum, and its search for lower states, in the DFT code (97 atoms): 37 s on one H100.", "RPBE points that settle a saddle, and its search for lower states, in the DFT code (97 atoms): 40 s on one H100."]}